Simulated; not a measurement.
{"formula": "Sr2Au3InGe4", "space_group": "P-4m2", "property": "relaxed structure and formation energy", "method": {"name": "r²SCAN", "program": "our DFT code", "known_error": "On alloys and other crystals with few anions or none in our tests, it missed measured formation enthalpies by 0.05 eV per atom and volumes by 1.5% on average. Its competing phases and elements may have used any of our builds. Put on one zero, their energies agreed within 0.13 meV per atom in nine of ten, but about one magnetic run in fifty ended in another state."}, "notes": ["A learned potential took the relaxation's first steps, and DFT finished it. No distortion of lower symmetry was looked for, except any that an order of spins or orbitals brings, so the crystal may be unstable against one.", "The values with spin–orbit coupling rest on a further run, with no atom moved. All the others leave it out. In our tests on six compounds, our DFT code and VASP differed by 0.01 eV per atom on average in the coupling's effect on the formation energy.", "The hull is built from a list of measured and predicted phases of these elements, in the same method. Most of those were relaxed by a learned potential and then loosely by DFT, which in a few left the potential's cell as it was.", "In our tests the cohesive energies of 22 transition metals missed by 0.4 eV per atom on average, and a compound carries its elements' errors in proportion.", "The states at the Fermi level are averaged over about 0.1 eV.", "A label such as Au1 counts that element's sites, in the structure's order.", "The formation energy is relative to fcc Sr (ferromagnetic in r²SCAN, unlike the real metal; the moments lower that metal by about 8 meV per Sr atom), fcc Au, tetragonal In and diamond Ge.", "Our list of phases has no other structure of this formula, so none was compared."], "structure": {"cell": {"a": 4.461, "c": 11.123}, "sites": [["Sr", "2g", 0, 0.5, 0.2604], ["Au", "1a", 0, 0, 0], ["Au", "2g", 0, 0.5, 0.6274], ["In", "1b", 0.5, 0.5, 0], ["Ge", "1c", 0.5, 0.5, 0.5], ["Ge", "1d", 0, 0, 0.5], ["Ge", "2g", 0, 0.5, 0.8547]], "relaxed_in": "r²SCAN", "before_relaxation": {"source": "a calculated one from the Alexandria database", "space_group": "P-4m2", "cell": {"a": 4.512, "c": 11.243}, "sites": [["Sr", "2g", 0, 0.5, 0.2577], ["Au", "1a", 0, 0, 0], ["Au", "2g", 0, 0.5, 0.6287], ["In", "1b", 0.5, 0.5, 0], ["Ge", "1c", 0.5, 0.5, 0.5], ["Ge", "1d", 0, 0, 0.5], ["Ge", "2g", 0, 0.5, 0.855]]}}, "values": {"formation_energy_eV_per_atom": -0.495, "energy_above_hull_meV_per_atom": 29, "cohesive_energy_eV_per_atom": 3.67, "band_gap_eV": 0.0, "states_at_fermi_level_per_eV_per_atom": 0.26, "unenhanced_sommerfeld_coefficient_mJ_per_K2_per_mol_of_atoms": 0.61, "density_g_per_cm3": 8.79, "volume_Å3_per_atom": 22.14, "magnetic_order": "none", "formation_energy_with_spin_orbit_eV_per_atom": -0.509, "band_gap_with_spin_orbit_eV": 0.0, "states_at_fermi_level_with_spin_orbit_per_eV_per_atom": 0.25, "dimensions_of_bonding": 3, "is_polar": false, "nearest_neighbours_Å": {"Au–Ge": 2.53, "In–Ge": 2.75, "Sr–Au": 3.39}, "neighbours": {"Sr": "6 Au (4 at 3.39 and 2 at 3.66 Å), 8 Ge (4 at 3.40 and 4 at 3.48 Å) and 2 In at 3.66 Å", "Au1": "4 Ge at 2.75 Å, 4 In at 3.15 Å and 4 Sr at 3.66 Å", "Au2": "5 Ge (1 at 2.53 and 4 at 2.64 Å) and 4 Sr at 3.39 Å", "In": "4 Ge at 2.75 Å, 4 Au at 3.15 Å and 4 Sr at 3.66 Å", "Ge1 and Ge2": "4 Au at 2.64 Å, 4 Ge at 3.15 Å and 4 Sr at 3.48 Å [distorted cuboctahedron]", "Ge3": "3 Au (1 at 2.53 and 2 at 2.75 Å), 2 In at 2.75 Å and 4 Sr at 3.40 Å"}, "lowest_mixture_of_other_formulas": [{"formula": "SrAu2Ge2", "space_group": "I4/mmm", "share_of_atoms": 0.389, "formation_energy_eV_per_atom": -0.514, "structure_is_from": "the Materials Project"}, {"formula": "Sr2AuGe3", "space_group": "Fmmm", "share_of_atoms": 0.267, "formation_energy_eV_per_atom": -0.722, "structure_is_from": "OQMD"}, {"formula": "SrAu3In3", "space_group": "Pmmn", "share_of_atoms": 0.233, "formation_energy_eV_per_atom": -0.562, "structure_is_from": "the Materials Project"}, {"formula": "Ge", "share_of_atoms": 0.111}], "energy_above_that_mixture_meV_per_atom": 29}, "notes_on_the_results": {"notes": ["No lower state came from starting with parallel spins."]}, "run_times": {"relaxation_and_ground_state": ["The learned potential PET-MAD, first guess at the structure, which DFT may not use (10 atoms): 13 s on 4 vCPUs (AMD EPYC).", "Our DFT code, r²SCAN single point, 5 runs (10 atoms): from 12 s (144 k-points, light settings) to 31 s (384 k-points) on 4 vCPUs (AMD EPYC), summing to 98 s.", "Our DFT code, r²SCAN relaxation (10 atoms, 196 k-points, 4 steps): 11 s on 16 vCPUs (AMD EPYC).", "Our DFT code, r²SCAN single point with band energies (10 atoms, 196 k-points, bands at 121 k-points): 19 s on 16 vCPUs (AMD EPYC).", "Our DFT code, r²SCAN single point with density of states (10 atoms, 147 k-points, 1,176-point k-mesh for the density of states): 13 s on 16 vCPUs (AMD EPYC).", "Our DFT code, r²SCAN+SOC single point with density of states (10 atoms, 147 k-points, 1,176-point k-mesh for the density of states): 49 s on 16 vCPUs (AMD EPYC).", "Together these used 32 vCPU-minutes."]}}